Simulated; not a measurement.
{"formula": "Y2ZrInN", "space_group": "P4/mmm", "property": "magnetic ground state among collinear orders", "method": {"name": "r²SCAN", "program": "dft", "known_error": "On metals with no moment on V to Ni or in an f shell in our tests, it told rightly whether a magnet has a net moment or is an antiferromagnet in 4 of 7, gave moments to 7 of 18 that have no magnetic order, and made weak magnets' moments several times too large. Its competing phases and elements may have used any of our builds. Put on one zero, their energies agreed within 0.13 meV per atom in nine of ten, but about one magnetic run in fifty ended in another state."}, "notes": ["The moments are spins alone, and a site's is that within a sphere whose radius is about 0.4 of its atom's shortest bond.", "r²SCAN can give a metal moments that are too large, or that the real one lacks, and can choose the wrong order."], "caution": "Some of these results are doubtful; see the notes after them.", "values": {"magnetic_order": "antiferromagnetic", "kind_of_order_is_decided_in_this_method": true, "net_moment_μB_per_formula_unit": 0.0, "site_moments_μB": {"Zr": [0.2, -0.2]}, "list_of_orders": [{"order": "the ground state's order (spins opposed in none of the Zr–Zr pairs at 4.47 Å and all at 4.84 Å)", "energy_meV_per_magnetic_atom": -17.3}, {"order": "parallel spins", "energy_meV_per_magnetic_atom": 0}, {"order": "spins opposed in none of the Zr–Zr pairs at 4.47 Å and half at 4.84 Å", "energy_meV_per_magnetic_atom": 0.1}, {"order": "spins opposed in all of the Zr–Zr pairs at 4.47 Å and all at 4.84 Å", "energy_meV_per_magnetic_atom": 3.6}]}, "structure": {"cell": {"a": 4.839, "c": 4.474}, "sites": [["Y", "2e", 0, 0.5, 0.5], ["Zr", "1a", 0, 0, 0], ["In", "1c", 0.5, 0.5, 0], ["N", "1b", 0, 0, 0.5]], "relaxed_in": "r²SCAN", "starting_structure": "a calculated one from the Alexandria database"}, "ground_state": {"method": "r²SCAN", "program": "dft", "energy_above_hull_meV_per_atom": 65}, "notes_on_the_results": {"notes": ["By their coarse meshes of k-points, the list's energies can be several meV off.", "Spins are parallel out to 4.47 Å, and opposed in all of the Zr–Zr pairs at 4.84 Å and in all at 6.59 Å. The spins form alternating (110) layers, 3.4 Å apart. The pairs that N bridges at over 140° are Zr–N–Zr at 4.47 Å (180°), all parallel.", "This is the lowest state found from seven collinear starts. The list's distances and energies, per Zr, are from rougher runs with fewer k-points, on the structure relaxed from parallel spins. With the full k-points, and relaxed only where that promised a gain, this state lies 23 meV per Zr below parallel spins. Relaxing this order promised next to no gain, so its structure is the one to which the parallel start relaxed. The list leaves out the state without moments, which lies at +15.2."]}}